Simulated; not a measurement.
{"formula": "Rb3CrCl7", "space_group": "P4/mbm", "property": "electric field gradients and quadrupole couplings", "method": {"name": "r²SCAN+U+rVV10 (U = 1 eV on Cr)", "program": "dft", "known_error": "In our tests on 74 crystals, none a known magnet or with a U, 83 quadrupole couplings lay typically 10% from the measured ones, but small ones can be far off, and in four salts with nearly degenerate d orbitals Fe's Mössbauer splittings were mostly 1.6 to 3 times too large."}, "notes": ["The gradients are for atoms at rest. Vzz is the tensor's principal value of largest size. A coupling is the size of eQVzz/h, for the isotope's tabulated quadrupole moment Q (Stone, IAEA, INDC(NDS)-0833, 2021). A site's number counts its element's sites in the structure's order.", "The gradients are those of the magnetic state, whose order, uneven filling of the orbitals or slight distortion can give a site a gradient or an asymmetry that the structure's symmetry forbids. Where it makes a site's atoms differ, the largest is given. An NQR line leaves out the hyperfine field of that order, which would split it.", "The remaining notes are on the crystal's structure and ground state.", "r²SCAN+U+rVV10 can choose the wrong magnetic order, or give one to a crystal that really has none."], "caution": "Some of these results are doubtful; see the notes after them.", "structure": {"cell": {"a": 9.571, "c": 6.75}, "sites": [["Rb", "2a", 0, 0, 0], ["Rb", "4h", 0.1771, 0.6771, 0.5], ["Cr", "2d", 0, 0.5, 0], ["Cl", "2b", 0, 0, 0.5], ["Cl", "4g", 0.1718, 0.6718, 0], ["Cl", "8k", 0.3804, 0.8804, 0.2431]], "relaxed_in": "r²SCAN+U+rVV10 (U = 1 eV on Cr)", "starting_structure": "a calculated one from the Alexandria database"}, "values": {"sites": {"Rb1": {"Vzz_1e21_V_per_m2": -2.89, "asymmetry": 0.0, "isotope": "87Rb", "quadrupole_coupling_size_MHz": 9.34, "highest_NQR_line_MHz": 4.67}, "Rb2": {"Vzz_1e21_V_per_m2": -0.31, "asymmetry": 0.79, "isotope": "87Rb", "quadrupole_coupling_size_MHz": 0.986, "highest_NQR_line_MHz": 0.542}, "Cr": {"Vzz_1e21_V_per_m2": -4.92, "asymmetry": 0.1, "isotope": "53Cr", "quadrupole_coupling_size_MHz": 17.9, "highest_NQR_line_MHz": 8.95}, "Cl1": {"Vzz_1e21_V_per_m2": -1.64, "asymmetry": 0.0, "Vzz_axis": "along c (towards a neighbouring Rb)", "isotope": "35Cl", "quadrupole_coupling_size_MHz": 3.25, "highest_NQR_line_MHz": 1.62}, "Cl2": {"Vzz_1e21_V_per_m2": 12.8, "asymmetry": 0.21, "Vzz_axis": "at right angles to c (towards a neighbouring Cr)", "isotope": "35Cl", "quadrupole_coupling_size_MHz": 25.2, "highest_NQR_line_MHz": 12.7}, "Cl3": {"Vzz_1e21_V_per_m2": 10.6, "asymmetry": 0.67, "Vzz_axis": "towards a neighbouring Cr", "isotope": "35Cl", "quadrupole_coupling_size_MHz": 21.0, "highest_NQR_line_MHz": 11.3}}}, "ground_state": {"method": "r²SCAN+U+rVV10", "program": "dft", "energy_above_hull_meV_per_atom": 80, "magnetic_order": "ferromagnetic"}, "notes_on_the_results": {"notes": ["By Löwdin's projections, Cl1's p orbital along the axis of Vzz holds 1.94 electrons, and the two across it 1.91 each on average; Cl2's p orbital along the axis of Vzz holds 1.68 electrons, and the two across it 1.92 each on average; Cl3's p orbital along the axis of Vzz holds 1.71 electrons, and the two across it 1.88 each on average. These counts move charge from anions to cations, so they compare only between sites with like neighbours, and to about 0.03 electron. In our tests such counts followed large changes of a gradient, but not always those of about 10%.", "At Rb1, Rb2 and Cr, a coarser mesh of k-points may change the gradient by up to a quarter, or by 0.04 × 10²¹ V/m² where it is small.", "The remaining notes are on the crystal's structure and ground state.", "The electrons with a U may settle in several states, and this is the lowest that a search found in this cell.", "The ground state's Fermi level lies about 0.2 eV below a gap of about 2.3 eV, with 2 holes between them for every 22 atoms.", "The crystal comes out as a metal with its U, which suits insulators: a U favours moments, and an order of charges or orbitals that would open a gap can be missed."]}, "run_times": {"this_property": ["r²SCAN+U+rVV10 single point with electric field gradients, 2 runs (22 atoms, spin-polarised): 63 s (144 k-points) and 2.2 min (300 k-points) on 16 vCPUs (Intel Xeon).", "r²SCAN+U+rVV10 single point (22 atoms, 192 k-points, spin-polarised): 1.7 min on 16 vCPUs (Intel Xeon).", "Together these used 80 vCPU-minutes."]}}